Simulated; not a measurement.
{"formula": "C11H11BrN2O2S", "space_group": "P-1", "property": "band gap under pressure", "method": {"name": "r²SCAN+rVV10, from cells of slightly less and more volume with the shape and atoms relaxed, at 0 K", "program": "dft", "known_error": "In our tests of r²SCAN on nine mostly stiff crystals without moments, the gap's dE/d ln V was on average 1.0 eV from the measured one and its dE/dP 7 meV per GPa, though a soft crystal's error per GPa can be many times that."}, "notes": ["Its molecules, chains or layers are only weakly bound to one another, so the modulus, and any slope per GPa, is rough.", "The remaining notes are on the crystal's structure and ground state.", "In a crystal of molecules, the gap in r²SCAN+rVV10 was typically 35 to 45% narrower than by G₀W₀ in our tests."], "values": {"gap_slope_with_pressure_meV_per_GPa": -119, "gap_slope_with_log_volume_eV": 1.35, "least_direct_gap_slope_with_log_volume_eV": 1.35, "hydrostatic_bulk_modulus_GPa": 11.4}, "structure": {"cell": {"a": 7.361, "b": 7.947, "c": 10.526, "alpha": 86.7, "beta": 78.12, "gamma": 86.22}, "sites": [["C", "2i", 0.0054, 0.1699, 0.2265], ["C", "2i", 0.1363, 0.1286, 0.1192], ["C", "2i", 0.1606, 0.7164, 0.7697], ["C", "2i", 0.1899, 0.9917, 0.3225], ["C", "2i", 0.2004, 0.5884, 0.6796], ["C", "2i", 0.2229, 0.5664, 0.1931], ["C", "2i", 0.2821, 0.7366, 0.8518], ["C", "2i", 0.2798, 0.3109, 0.5171], ["C", "2i", 0.3572, 0.4809, 0.6751], ["C", "2i", 0.4431, 0.6322, 0.8451], ["C", "2i", 0.481, 0.5044, 0.7578], ["H", "2i", 0.1067, 0.655, 0.2278], ["H", "2i", 0.1066, 0.5743, 0.6147], ["H", "2i", 0.1495, 0.2706, 0.5783], ["H", "2i", 0.1596, 0.8969, 0.5064], ["H", "2i", 0.1827, 0.4369, 0.2176], ["H", "2i", 0.2535, 0.837, 0.9196], ["H", "2i", 0.252, 0.4191, 0.4536], ["H", "2i", 0.2659, 0.5843, 0.0879], ["H", "2i", 0.3503, 0.8081, 0.3973], ["H", "2i", 0.3471, 0.2068, 0.4592], ["H", "2i", 0.4619, 0.3486, 0.0917], ["O", "2i", 0.3666, 0.6035, 0.2579], ["O", "2i", 0.4071, 0.3505, 0.5949], ["N", "2i", 0.0388, 0.0932, 0.3409], ["N", "2i", 0.2517, 0.9027, 0.4187], ["S", "2i", 0.3073, 0.9865, 0.1598], ["Br", "2i", 0.1652, 0.224, 0.9497]], "relaxed_in": "r²SCAN+rVV10", "starting_structure": "a measured one from the Crystallography Open Database"}, "ground_state": {"method": "r²SCAN+rVV10", "program": "dft", "energy_above_hull_meV_per_atom": 298, "band_gap_eV": 3.05, "magnetic_order": "none"}, "notes_on_the_results": {"notes": ["With 2% less and more volume (steps of 0.02 in ln V), and the shape and atoms relaxed, the pressure changes by +0.25 and −0.21 GPa, which is a bulk modulus of 11.4 GPa. Each 1% of volume changes a by 0.38%, b by 0.25% and c by 0.36%, and the angles too.", "The r²SCAN+rVV10 gap changes by −28 meV when squeezed and by +26 meV when stretched, so dE/d ln V is 1.35 eV and dE/dP is −118.9 meV per GPa.", "The gap stays direct, so the least direct gap has nearly the same slope."]}, "run_times": {"this_property": ["r²SCAN+rVV10 relaxation in a fixed cell, 11 runs (56 atoms, 72 k-points): from 38 s (1 step) to 3.2 min (11 steps) on 16 vCPUs (Intel Xeon), summing to 19 min.", "r²SCAN+rVV10 single point with band energies, 3 runs (56 atoms, 18 k-points): from 15 s to 28 s (both of those: bands at 37 k-points) on 16 vCPUs (Intel Xeon), summing to 70 s.", "Together these used 5.5 vCPU-hours."]}}